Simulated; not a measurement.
{"formula": "Ca2NiPtP2", "space_group": "Pmc2_1", "property": "orbital make-up of the electronic states", "method": {"name": "r²SCAN, with Löwdin's projections of the states", "program": "our DFT code", "known_error": "In our tests on 61 crystals, our DFT code and VASP agreed within 0.05 eV on a centre and 1 point on a share nine times in ten, but another choice of orbitals often changes a share by 10 to 60% of itself, and typically moves a centre by 0.1 eV, or by 0.3 for an early metal's d and 0.7 for a metal's p."}, "notes": ["Our DFT code projects the states on free atoms' orbitals, made orthogonal by Löwdin's method, and our own script averages over energy, so counts and shares are approximate.", "A shell's centre is the mean energy of the middle 80% of its filled states, over all its element's atoms, and its marks are the means around their 10% and 90% points. Its count includes its share of the bonds, so a formally empty shell has one too.", "Energies are from the Fermi level, and states are counted down to −12 eV, or −17 for P 3p. A shell may have gaps between its marks, so its centre is a mean and needn't be a level. Weight in a distant band can pull a mark far out, and the centre too.", "Densities of states are of both spins, and are converged to about 5%, except beside narrow peaks and in dips. Those at the Fermi level are averaged over about 0.1 eV, so beside a steep edge they take in its tail.", "The rest of the states lies in shells that aren't named, such as most elements' outer s, or in no orbital, as between the atoms. Most metals' empty p shells aren't projected on, so their neighbours' counts and shares take in part of that weight.", "The empty d shell of Ca is projected on for the shares, and not for the counts.", "The d shell of Ca is wide enough to take in part of the neighbours' states, so its weight at the Fermi level can be too high.", "These states are calculated without spin–orbit coupling, which would split Pt 5d."], "values": {"filled_shells": {"Ni 3d": {"electrons_per_atom": 8.9, "centre_eV": -2.21, "lower_mark_eV": -4.0, "upper_mark_eV": -1.1}, "Pt 5d": {"electrons_per_atom": 9.1, "centre_eV": -3.93, "lower_mark_eV": -5.7, "upper_mark_eV": -2.0}, "P 3p": {"electrons_per_atom": 4.3, "centre_eV": -3.7, "lower_mark_eV": -6.1, "upper_mark_eV": -1.0}}, "states_at_the_fermi_level_per_eV_per_atom": 0.1, "mean_states_per_eV_per_atom_in_ranges_from_the_fermi_level": {"−1.5 to 0 eV": 0.5, "−0.3 to 0 eV": 0.13, "0 to 0.3 eV": 0.12, "0 to 1.5 eV": 0.36}, "shares_at_the_fermi_level_percent": {"Ni 3d": 36, "P 3p": 29, "Ca 3d": 17, "Pt 5d": 9, "the rest": 9}, "states_at_the_fermi_level_per_eV_per_atom_of_its_element": {"Ca 3d": 0.052, "Ni 3d": 0.22, "Pt 5d": 0.057, "P 3p": 0.09}}, "structure": {"cell": {"a": 4.354, "b": 8.1, "c": 6.357}, "sites": [["Ca", "2a", 0, 0.0937, 0], ["Ca", "2a", 0, 0.3731, 0.4536], ["Ni", "2b", 0.5, 0.3394, 0.0763], ["Pt", "2b", 0.5, 0.1616, 0.6924], ["P", "2b", 0.5, 0.1259, 0.3121], ["P", "2b", 0.5, 0.4367, 0.7599]], "relaxed_in": "r²SCAN", "starting_structure": "a calculated one, made by putting other elements into a structure from the Materials Project or the Crystallography Open Database and relaxing it with the learned potential PET-OMat"}, "ground_state": {"method": "r²SCAN", "program": "our DFT code", "energy_above_hull_meV_per_atom": 7, "magnetic_order": "none"}, "notes_on_the_results": {"notes": ["Within 1.5 eV of the Fermi level the density of states, per eV and atom and averaged over about 0.1 eV, is highest (0.88) at −1.05 eV. Within 1.5 eV of the Fermi level it is lowest (0.090) at +0.05 eV."]}, "run_times": {"this_property": ["Our DFT code, r²SCAN single point with density of states, 2 runs (12 atoms, 240 k-points, 1,320-point k-mesh for the density of states): 54 to 55 s each on 16 vCPUs (AMD EPYC).", "Of these, the runs added for the analysis of the shells (methods run: r²SCAN) used 15 vCPU-minutes.", "Of these, the runs added for the analysis of the Fermi level (methods run: r²SCAN) used 14 vCPU-minutes.", "A calculation may also rest on runs that weren't added for it."]}}